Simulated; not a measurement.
{"formula": "ZnSiAsP", "space_group": "Cc", "property": "Pockels effect", "method": {"name": "r²SCAN perturbation theory for χ⁽²⁾, the Raman tensors, the Born charges and the vibrations at Γ, in a clamped cell at 0 K and at low optical frequency", "program": "The DFT code, with our own scripts for combining those by Veithen, Gonze and Ghosez's formula", "known_error": "In our tests on three crystals whose gaps in r²SCAN are under 1.5 eV, CdSe's r was 0.9 times the measured one, GaAs's 1.4 times, and CuCl's had the wrong sign."}, "notes": ["r is in Voigt's notation, with x along a, y along b and z normal to both. Symmetry gives the entries that aren't listed, and all change sign in the inverted crystal.", "Each largest value is over all polarisations of the light and directions of the field. The field's sense, which isn't given, is the one that makes r positive, and its parts' signs follow that.", "A field E changes the refractive index n by −n³rE/2.", "The electrons' and the ions' parts are given for the six largest entries only.", "The remaining notes are on the crystal's structure and ground state.", "The gap in r²SCAN is typically 20 to 30% too narrow, by our tests."], "structure": {"cell": {"a": 7.771, "b": 7.766, "c": 6.576, "beta": 125.75}, "sites": [["Zn", "4a", 0, 0.1338, 0], ["Si", "4a", 0.0137, 0.3803, 0.4998], ["As", "4a", 0.1403, 0.1307, 0.7499], ["P", "4a", 0.1256, 0.3842, 0.2502]], "relaxed_in": "r²SCAN", "starting_structure": "a calculated one from the Open Quantum Materials Database"}, "values": {"largest_r_pm_per_V": 2.77, "largest_n3r_pm_per_V": 91.1, "largest_n3r_over_the_permittivity_along_the_field_pm_per_V": 7.6, "of_the_largest_r": {"light_polarised": "at θ = 58° from z and φ = 180° from x", "field": "at θ = 57° from z and φ = 180° from x", "electrons_part_pm_per_V": 3.09, "ions_part_pm_per_V": -0.32, "clamped_permittivity_along_the_field": 12.0, "vibrations_that_give_most": [{"frequency_cm-1": 166, "part_pm_per_V": -0.22, "kinetic_energy": "31% on Si, 29% on P, 29% on Zn and 11% on As"}, {"frequency_cm-1": 238, "part_pm_per_V": -0.07, "kinetic_energy": "59% on As and 35% on Zn"}, {"frequency_cm-1": 281, "part_pm_per_V": -0.06, "kinetic_energy": "58% on P, 21% on Si and 15% on As"}]}, "r_pm_per_V": {"r23": -2.33, "r13": 2.33, "r42": -2.3, "r51": 2.29, "r11": -0.41, "r21": 0.18, "r53": 0.17, "r31": 0.15, "r62": 0.15, "r33": -0.02}, "electrons_parts_pm_per_V": {"r23": -2.57, "r13": 2.56, "r42": -2.53, "r51": 2.53, "r11": -0.44, "r21": 0.08}, "ions_parts_pm_per_V": {"r23": 0.23, "r13": -0.23, "r42": 0.24, "r51": -0.24, "r11": 0.03, "r21": 0.1}, "refractive_indices_for_light_polarised": {"along b": 3.188, "at θ = 66° from z and φ = 0° from x": 3.188, "at θ = 24° from z and φ = 180° from x": 3.212}}, "ground_state": {"method": "r²SCAN", "program": "dft", "energy_above_hull_meV_per_atom": 4, "magnetic_order": "none"}, "notes_on_the_results": {"notes": ["The electrons' response keeps r²SCAN's own gap, which is about 1.4 eV on its k-mesh, though a mesh can miss the band edges. The cell is clamped, as above its acoustic resonances, so the part that a piezoelectric strain adds is left out.", "The product n³r is largest for about the same light and field as r.", "The ratio of n³r to the clamped permittivity along the field is largest for about the same light and field as r."]}, "run_times": {"this_property": ["r²SCAN DFPT Raman tensors and χ⁽²⁾ with their ground state (8 atoms, 100 k-points, 567-point k-mesh for the density and further k-points of its own for the field's response): 9.0 min on 16 vCPUs (AMD EPYC).", "r²SCAN DFPT Γ-point phonons, permittivity and Born charges with their ground state (8 atoms, 128 k-points, 432-point k-mesh for the density and further k-points of its own for the field's response): 75 s on 16 vCPUs (AMD EPYC).", "Together these used 2.7 vCPU-hours."]}}